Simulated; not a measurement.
{"formula": "PbGa4S7", "space_group": "Pc", "property": "electric field gradients and quadrupole couplings", "method": {"name": "r²SCAN", "program": "dft", "known_error": "In our tests on 74 crystals, 83 quadrupole couplings of various elements lay typically 10% from the measured ones, and within 25% four times in five, though small ones can be far off."}, "notes": ["The gradients are for atoms at rest. Vzz is the tensor's principal value of largest size. A coupling is the size of eQVzz/h, for the isotope's tabulated quadrupole moment Q (Stone, IAEA, INDC(NDS)-0833, 2021). A site's number counts its element's sites in the structure's order.", "Spin–orbit coupling is left out, which can move the gradients at and beside Pb. In our tests it moved some heavy elements' by next to nothing, and Bi's in Bi₂Se₃ by over half.", "We haven't compared a gradient at Pb with measurement, so the known error doesn't cover it.", "The remaining notes are on the crystal's structure and ground state.", "The gap in r²SCAN is typically 20 to 30% too narrow, by our tests.", "With spin–orbit coupling a gap in r²SCAN is usually too narrow, so it needn't be nearer the real one than the gap without."], "caution": "Some of these results are doubtful; see the notes after them.", "structure": {"cell": {"a": 7.33, "b": 6.406, "c": 12.494, "beta": 105.63}, "sites": [["Pb", "2a", 0, 0.1055, 0], ["Ga", "2a", 0.1672, 0.4384, 0.8065], ["Ga", "2a", 0.4182, 0.0762, 0.3125], ["Ga", "2a", 0.5339, 0.2586, 0.0445], ["Ga", "2a", 0.6702, 0.4259, 0.8049], ["S", "2a", 0.1312, 0.2263, 0.2479], ["S", "2a", 0.2542, 0.4286, 0.9964], ["S", "2a", 0.383, 0.2558, 0.7332], ["S", "2a", 0.548, 0.0759, 0.4957], ["S", "2a", 0.6421, 0.2391, 0.238], ["S", "2a", 0.7656, 0.4436, 0.995], ["S", "2a", 0.899, 0.2412, 0.758]], "relaxed_in": "r²SCAN", "starting_structure": "a guess, made by putting other elements into another crystal's structure, and relaxing or resizing it with learned potentials"}, "values": {"sites": {"Pb": {"Vzz_1e21_V_per_m2": -23.7, "asymmetry": 0.72}, "Ga1": {"Vzz_1e21_V_per_m2": 3.48, "asymmetry": 0.82, "Vzz_axis": "towards a neighbouring S", "isotope": "69Ga", "quadrupole_coupling_size_MHz": 14.4, "highest_NQR_line_MHz": 7.96}, "Ga2": {"Vzz_1e21_V_per_m2": -6.3, "asymmetry": 0.51, "Vzz_axis": "at 25° to its shortest bond (to S)", "isotope": "69Ga", "quadrupole_coupling_size_MHz": 26.0, "highest_NQR_line_MHz": 13.6}, "Ga3": {"Vzz_1e21_V_per_m2": 4.99, "asymmetry": 0.79, "Vzz_axis": "towards a neighbouring S", "isotope": "69Ga", "quadrupole_coupling_size_MHz": 20.6, "highest_NQR_line_MHz": 11.3}, "Ga4": {"Vzz_1e21_V_per_m2": 2.83, "asymmetry": 0.71, "Vzz_axis": "at 87° to its shortest bond (to S)", "isotope": "69Ga", "quadrupole_coupling_size_MHz": 11.7, "highest_NQR_line_MHz": 6.32}, "S1": {"Vzz_1e21_V_per_m2": -11.4, "asymmetry": 0.57, "isotope": "33S", "quadrupole_coupling_size_MHz": 19.2, "highest_NQR_line_MHz": 10.1}, "S2": {"Vzz_1e21_V_per_m2": -6.58, "asymmetry": 0.93, "isotope": "33S", "quadrupole_coupling_size_MHz": 11.0, "highest_NQR_line_MHz": 6.27}, "S3": {"Vzz_1e21_V_per_m2": -8.94, "asymmetry": 0.06, "isotope": "33S", "quadrupole_coupling_size_MHz": 15.0, "highest_NQR_line_MHz": 7.5}, "S4": {"Vzz_1e21_V_per_m2": -10.7, "asymmetry": 0.78, "isotope": "33S", "quadrupole_coupling_size_MHz": 17.9, "highest_NQR_line_MHz": 9.84}, "S5": {"Vzz_1e21_V_per_m2": -9.52, "asymmetry": 0.09, "isotope": "33S", "quadrupole_coupling_size_MHz": 16.0, "highest_NQR_line_MHz": 8.0}, "S6": {"Vzz_1e21_V_per_m2": -5.71, "asymmetry": 0.85, "isotope": "33S", "quadrupole_coupling_size_MHz": 9.58, "highest_NQR_line_MHz": 5.33}, "S7": {"Vzz_1e21_V_per_m2": 8.59, "asymmetry": 0.86, "isotope": "33S", "quadrupole_coupling_size_MHz": 14.4, "highest_NQR_line_MHz": 8.04}}}, "ground_state": {"method": "r²SCAN", "program": "dft", "energy_above_hull_meV_per_atom": 0, "magnetic_order": "none"}, "notes_on_the_results": {"notes": ["By Löwdin's projections, Ga1's p orbital along the axis of Vzz holds 0.54 electrons, and the two across it 0.56 each on average; Ga2's p orbital along the axis of Vzz holds 0.60 electrons, and the two across it 0.54 each on average; Ga3's p orbital along the axis of Vzz holds 0.53 electrons, and the two across it 0.58 each on average. These counts move charge from anions to cations, so they compare only between sites with like neighbours, and to about 0.03 electron. In our tests an imbalance of under 0.2 electron followed the gradient poorly.", "Where the asymmetry is near 1, Vzz's sign and axis say little."]}, "run_times": {"this_property": ["r²SCAN single point with electric field gradients (24 atoms, 72 k-points): 21 s on 16 vCPUs (Intel Xeon).", "r²SCAN single point (24 atoms, 72 k-points): 52 s on 16 vCPUs (Intel Xeon).", "Together these used 19 vCPU-minutes."]}}